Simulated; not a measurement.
{"formula": "AgVF6", "space_group": "C2/m", "property": "infrared spectrum", "method": {"name": "r²SCAN, from the harmonic vibrations at Γ and the Born charges", "program": "dft", "known_error": "In our tests of r²SCAN on 200 measured infrared and Raman lines of 41 crystals, half of the frequencies were within 1.6% and nine in ten within 7%, soft ones worst, but no intensity was compared with a measurement."}, "notes": ["By symmetry, the optical modes are 5Ag + 4Bg, seen in Raman spectra alone; and 5Au + 7Bu, seen in infrared spectra alone.", "Only a few kinds of bond are examined in naming a mode's motion, so it may also stretch others.", "The lines are at their harmonic, transverse frequencies, and a negative one is imaginary. Stability away from Γ wasn't calculated. Intensities are areas, averaged over directions and for a mole of the formula as it's written. A relative one has the largest as 100, and is null where symmetry forbids the line. Brackets give the direction of the field that is absorbed. Only the main shares of the kinetic energy are given.", "The remaining notes are on the crystal's structure and ground state.", "r²SCAN puts Cu's and Ag's filled d levels too high, so such a compound's gap is typically 1 to 2 eV too narrow, and can close."], "caution": "Some of these results are doubtful; see the notes after them.", "structure": {"cell": {"a": 8.079, "b": 6.165, "c": 5.184, "beta": 116.81}, "sites": [["Ag", "2a", 0, 0, 0], ["V", "2d", 0, 0.5, 0.5], ["F", "4i", 0.271, 0, 0.4714], ["F", "8j", 0.0702, 0.2954, 0.7736]], "relaxed_in": "r²SCAN", "starting_structure": "a calculated one, made by putting other elements into a structure from the Materials Project or the Crystallography Open Database and relaxing it with the learned potential PET-OMat"}, "values": {"infrared_active_lines": 12, "strongest_line_cm-1": null, "as_calculated_for_the_unstable_structure": {"strongest_line_cm-1": 625, "its_intensity_km_per_mol": 1207, "total_intensity_km_per_mol": 3761, "highest_polar_longitudinal_frequency_cm-1": 717, "lines": [{"frequency_cm-1": -32, "symmetry": "Bg", "relative_intensity": null, "raman_active": true, "kinetic_energy": "F 100%", "motion": "turns VF₆ groups"}, {"frequency_cm-1": 79, "symmetry": "Bu (⊥ b)", "relative_intensity": 3, "raman_active": false, "kinetic_energy": "Ag 58%, F 33%"}, {"frequency_cm-1": 87, "symmetry": "Bg", "relative_intensity": null, "raman_active": true, "kinetic_energy": "F 100%", "motion": "turns VF₆ groups"}, {"frequency_cm-1": 90, "symmetry": "Bu (⊥ b)", "relative_intensity": 2, "raman_active": false, "kinetic_energy": "Ag 51%, F 42%"}, {"frequency_cm-1": 105, "symmetry": "Au (∥ b)", "relative_intensity": 2, "raman_active": false, "kinetic_energy": "F 50%, Ag 45%"}, {"frequency_cm-1": 125, "symmetry": "Ag", "relative_intensity": null, "raman_active": true, "kinetic_energy": "F 100%", "motion": "turns VF₆ groups"}, {"frequency_cm-1": 140, "symmetry": "Au (∥ b)", "relative_intensity": 0, "raman_active": false, "kinetic_energy": "F 97%", "motion": "bends VF₆ groups"}, {"frequency_cm-1": 186, "symmetry": "Au (∥ b)", "relative_intensity": 5, "raman_active": false, "kinetic_energy": "F 90%", "motion": "bends VF₆ groups"}, {"frequency_cm-1": 186, "symmetry": "Bu (⊥ b)", "relative_intensity": 1, "raman_active": false, "kinetic_energy": "F 84%", "motion": "bends VF₆ groups"}, {"frequency_cm-1": 292, "symmetry": "Bu (⊥ b)", "relative_intensity": 9, "raman_active": false, "kinetic_energy": "F 70%, V 28%", "motion": "bends VF₆ groups"}, {"frequency_cm-1": 294, "symmetry": "Au (∥ b)", "relative_intensity": 7, "raman_active": false, "kinetic_energy": "F 60%, V 37%", "motion": "bends VF₆ groups"}, {"frequency_cm-1": 308, "symmetry": "Ag", "relative_intensity": null, "raman_active": true, "kinetic_energy": "F 100%", "motion": "bends VF₆ groups"}, {"frequency_cm-1": 321, "symmetry": "Bg", "relative_intensity": null, "raman_active": true, "kinetic_energy": "F 100%", "motion": "bends VF₆ groups"}, {"frequency_cm-1": 322, "symmetry": "Bu (⊥ b)", "relative_intensity": 8, "raman_active": false, "kinetic_energy": "F 65%, V 34%", "motion": "bends VF₆ groups"}, {"frequency_cm-1": 322, "symmetry": "Ag", "relative_intensity": null, "raman_active": true, "kinetic_energy": "F 100%", "motion": "bends VF₆ groups"}, {"frequency_cm-1": 518, "symmetry": "Bg", "relative_intensity": null, "raman_active": true, "kinetic_energy": "F 100%", "motion": "stretches V–F antisymmetrically"}, {"frequency_cm-1": 522, "symmetry": "Ag", "relative_intensity": null, "raman_active": true, "kinetic_energy": "F 100%", "motion": "stretches V–F antisymmetrically"}, {"frequency_cm-1": 608, "symmetry": "Bu (⊥ b)", "relative_intensity": 85, "raman_active": false, "kinetic_energy": "F 61%, V 39%", "motion": "stretches V–F antisymmetrically"}, {"frequency_cm-1": 625, "symmetry": "Au (∥ b)", "relative_intensity": 100, "raman_active": false, "kinetic_energy": "F 61%, V 39%", "motion": "stretches V–F antisymmetrically"}, {"frequency_cm-1": 627, "symmetry": "Bu (⊥ b)", "relative_intensity": 89, "raman_active": false, "kinetic_energy": "F 61%, V 39%", "motion": "stretches V–F antisymmetrically"}, {"frequency_cm-1": 640, "symmetry": "Ag", "relative_intensity": null, "raman_active": true, "kinetic_energy": "F 100%", "motion": "stretches V–F symmetrically"}]}}, "ground_state": {"method": "r²SCAN", "program": "dft", "energy_above_hull_meV_per_atom": 9, "magnetic_order": "none"}, "notes_on_the_results": {"notes": ["The second strongest line, at 627 cm⁻¹, is 89% as strong as the strongest, so a small error could make them change places. No line or strength counts as a value, since the structure is unstable.", "The Born charges, as means over directions and each element's atoms, are 1.16 for Ag, 5.70 for V and −1.14 for F. A line's dipole needn't follow from the mean Born charges, since their principal values run from −2.37 to −0.49 for F.", "An imaginary frequency means that in r²SCAN the crystal would distort along that vibration. Moving the atoms along the vibration at 32i cm⁻¹ would lower the space group to P-1.", "The remaining notes are on the crystal's structure and ground state.", "The crystal's relaxation moved far from the starting structure.", "The crystal lies 9 meV per atom above another structure of this formula, one from Alexandria in space group R-3."]}, "run_times": {"this_property": ["r²SCAN DFPT Γ-point phonons, permittivity and Born charges with their ground state (8 atoms, 6×6×6 k-mesh, further k-points of its own for the field's response): 2.3 min on 4 vCPUs (AMD EPYC)."]}}